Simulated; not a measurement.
{"formula": "AgHg2GaS4", "space_group": "I-42m", "property": "point defect", "of": {"defect": "Hg on Ga's site"}, "method": {"name": "r²SCAN supercell at one k-point, searched from several starting structures in PBEsol, corrected for its size, and set against HSE06's band edges", "program": "VASP 6.6.1, with our DFT code for the band edges and the permittivity, and pydefect 0.10.1 for the correction", "known_error": "This sort of defect wasn't checked systematically, but donors' levels deeper than 0.1 eV were 0.4 eV from measured ones on average, and anion vacancies' 0.6 eV; formation energies were 0.5 eV off for Schottky and Frenkel pairs, nearly all in halides, and a like calculation of neutral oxygen vacancies was 0.8 eV off."}, "notes": ["Charges from +3 to −1 were calculated, in a supercell of 48 atoms whose images lie 10.8 Å apart. There, at one mean-value k-point, away from Γ, VASP relaxed 17 defect structures with PBEsol, and then, with r²SCAN, the best at each charge that the defect held. A relaxation stops, often at its first step in the second functional, once it is predicted to gain under 4 meV more in the first or 8 meV in the second, and that gain is counted. One that runs out of steps may have up to 50 meV left. The size correction (after Kumagai and Oba) uses a static permittivity of 13.5 to 19.1 by axis, from our DFT code's perturbation theory with r²SCAN. That functional gives this crystal a direct gap of only 0.53 eV, so the permittivity is a rough one, from a coarse k-mesh that avoids the points of high symmetry.", "This Hg has no valence electron left to give once the defect's charge is −1, so at +1 the further holes are on the host's atoms. Only the nearest neighbours are listed, so longer bonds may be left out.", "The remaining notes are on the crystal's structure and ground state.", "r²SCAN puts Cu's and Ag's filled d levels too high, so such a compound's gap is typically 0.6 to 1.1 eV too narrow, and can close."], "caution": "Some of these results are doubtful; see the notes after them.", "structure": {"cell": {"a": 5.841, "c": 11.124}, "sites": [["Ag", "2a", 0, 0, 0], ["Hg", "4d", 0, 0.5, 0.25], ["Ga", "2b", 0, 0, 0.5], ["S", "8i", 0.2304, 0.2304, 0.3856]], "relaxed_in": "r²SCAN", "starting_structure": "a calculated one, made by putting other elements into a structure from the Materials Project or the Crystallography Open Database and relaxing it with the learned potential PET-OMat"}, "values": {"host_band_gap_eV": 1.19, "stable_charges": [1, -1], "transition_levels": [{"charges": "+1/-1", "above_valence_band_eV": 0.36, "below_conduction_band_eV": 0.83}], "formation_energy_with_fermi_level_at_valence_band_top_eV": {"+1": 0.73, "-1": 1.45}, "formation_energy_with_fermi_level_in_mid_gap_eV": 0.85, "growth_for_these_energies": {"favours_the_defect": "most", "chemical_potentials_from_elements_at_0_K_eV": {"Hg": -0.45, "Ga": -2.29}, "in_equilibrium_with": ["the phases into which the crystal would decompose, in its place", "solid HgS from the Materials Project", "solid AgGaS₂ from the Materials Project", "solid AgS₂ (structure by analogy)", "solid Ag₂HgS₂ from Alexandria"]}, "opposite_growth": {"chemical_potentials_from_elements_at_0_K_eV": {"Hg": 0.0, "Ga": -1.41}, "in_equilibrium_with": ["the phases into which the crystal would decompose, in its place", "elemental Hg", "solid HgS from the Materials Project", "solid HgGa₂S₄ from the Materials Project"], "adds_to_formation_energy_eV": 0.44}}, "ground_state": {"method": "r²SCAN", "program": "our DFT code", "energy_above_hull_meV_per_atom": 18, "magnetic_order": "none"}, "notes_on_the_results": {"notes": ["Aligned by the mean electrostatic potential, HSE06's valence-band top lies 0.43 eV below r²SCAN's, and its conduction-band bottom 0.24 eV above r²SCAN's, whose gap is 0.52 eV with the supercell's settings. These values leave out spin–orbit coupling, which hardly changes the ground state's gap. Unless it is said below, a deep level stays put while those edges move, so its depth changes by that edge's shift.", "The level (+1/−1) takes more than one electron at once (negative U), and there the charge 0 lies 0.25 eV higher.", "At a charge of −1, it has 4 S at 2.55 Å, where Ga had 4 S at 2.29 Å. At a charge of +1, it has 3 S at 2.38 to 2.85 Å, where Ga had 4 S at 2.29 Å (of which 1 S is now 2.98 Å away), and lies 1.3 Å off the site, and 2 S atoms have moved 0.7 to 0.9 Å off their sites, and two S have formed a bond of 2.10 Å.", "These energies put the crystal 18 meV per atom above its competing phases of other formulas, which is within the functional's error, so it is taken as level with them, which narrows the chemical potentials' range or fixes them.", "These numbers aren't settled, and are only for information. With the Fermi level at the valence-band top, the formation energy came out at 1.34 eV at a charge of 0."]}, "run_times": {"this_property": ["Our DFT code, HSE06 single point with band energies (8 atoms, 75 k-points, bands at 1 k-point): 32 s on 16 vCPUs (AMD EPYC).", "Our DFT code, r²SCAN single point with band energies (8 atoms, 5×5×5 k-mesh, bands at 4 k-points): 8 s on 4 vCPUs (AMD EPYC).", "Our DFT code, r²SCAN DFPT permittivity and Born charges with their ground state (8 atoms, 75 k-points): 8.0 min on 4 vCPUs (AMD EPYC).", "Our DFT code, r²SCAN DFPT Γ-point phonons with their ground state (8 atoms, 75 k-points): 7.8 min on 16 vCPUs (AMD EPYC).", "pydefect, finite-size charge corrections, 16 runs: 2 to 3 s each on 4 vCPUs (Intel Xeon), summing to 33 s.", "Its runs, timed or not, include those on the perfect crystal, and any on an element, but not those behind its hull of competing phases."]}}